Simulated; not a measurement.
{"material": "HfSe₃ on BiOBr", "family": "stacked monolayers of unlike semiconductors", "design": {"first": "BiOBr", "second": "HfSe3"}, "what": "The band offsets of one monolayer on another. The barrier for an electron is the second sheet's conduction edge less the first's, and for a hole the first's valence edge less the second's. Where a sheet's two faces are of different elements, the one named last faces the other sheet. A polar sheet's free structure may be given either way up. No sheet's stability was tested. Structures are Cartesian, in Å.", "method": "The programs are VASP 6.6.1 (our patched build r9) and our DFT code, both without spin polarisation. Each free sheet is relaxed in r²SCAN+rVV10 in VASP, within its structure type, after a rough relaxation in PBEsol. Its band edges against the vacuum are from HSE06 in VASP, plus a shift by spin–orbit coupling. Its r²SCAN edges, which are given for comparison, are also VASP's, without the coupling. For BiOBr, the spin–orbit shift is the difference between HSE06's bands with and without the coupling, in our DFT code. That sheet's bands are then interpolated onto a finer k-mesh, with the help of r²SCAN's bands with the coupling, also from our DFT code. For HfSe₃, the spin–orbit shift is from r²SCAN in VASP. A slightly strained common cell gives the spacing, the binding and the dipole that joining makes, which is added to the offsets. The stack is relaxed in r²SCAN+rVV10 in VASP, with no dipole correction, and then in our DFT code, with a dipole correction, to forces of 0.03 eV/Å. Its binding and dipole are from single points in r²SCAN+rVV10 in our DFT code, with a dipole correction and without spin–orbit coupling. The common cell stands for a twisted or incommensurate stack, on which the spacing and binding depend. The sheets' mixing of states and screening of each other are left out, as are excitons, and an alloy is one ordered cell. The check against measurements used only VASP, with spin–orbit shifts from r²SCAN, so the steps in our DFT code are untested against measurement.", "check_against_measurements": {"summary": "No barrier for electrons was scored against a measurement in this family. Five between dichalcogenides of Mo, W or Pt were missed by 0.07 eV on average (Baranowski 2017, Li 2021, Catanzaro 2023, Zhao 2024, Zhang 2025). The one that was found for another sheet, from MoS₂ into BN, is converted from two measurements for holes that disagree (Xing 2020, Huberich 2026), and the calculation is 1.3 eV under their mean. The barrier for holes failed its check, mostly through doubtful measurements that it missed by up to 2.8 eV, as from WSe₂ into SnS₂ (Zribi 2019). It was 0.4 to 0.5 eV too small into BN from three dichalcogenides (Ulstrup 2019, Sushko 2020, Magorrian 2022), and 0.4 too large from MoSe₂ into PbI₂ (Xiao 2020). From WS₂ into GaS it is 0.97 eV, against 0.58 for stoichiometric GaS and 0.92 for a sulphur-poor film (Lu 2021). The least change below is a guess from those misses. No binding energy was checked.", "properties": {"barrier for electrons": {"bar": "unchecked", "least_change_taken_as_resolved": "0.6 eV"}}, "failed": {"barrier for holes": "an error in a change of 1.12 eV, against a bar of 0.35 and 1.07 for predicting no change, mostly through three doubtful measurements among nine"}}, "caution": "Some of these results are doubtful; see the notes after them.", "first": {"name": "BiOBr", "formula": "BiOBr", "structure_type": "square, like PbFCl", "edges_against_the_facing_vacuum_eV": {"r2SCAN": {"valence": -7.564, "conduction": -4.671}, "HSE06": {"valence": -7.965, "conduction": -4.554}, "HSE06_with_spin_orbit_shift": {"valence": -7.894, "conduction": -4.886}}, "edges_in_this_cell's_zone": ["0.43 Å⁻¹ from Γ", "Γ"], "gap_eV": 3.008, "least_direct_gap_eV": 3.494, "vacuum_rise_from_far_to_facing_side_eV": 0.0, "before_relaxing": {"symbols": ["Br", "Bi", "O", "O", "Bi", "Br"], "cell": [[3.876, 0.0, 0.0], [0.0, 3.876, 0.0], [0.0, 0.0, 19.5568]], "positions": [[0.0, 1.938, 7.0], [1.938, 0.0, 8.57], [0.0, 0.0, 9.7784], [1.938, 1.938, 9.7784], [0.0, 1.938, 10.9868], [1.938, 0.0, 12.5568]]}, "relaxed": {"symbols": ["Br", "Bi", "O", "O", "Bi", "Br"], "cell": [[3.898325, 0.0, 0.0], [0.0, 3.898325, 0.0], [0.0, 0.0, 19.696938]], "positions": [[0.0, 1.949162, 7.0], [1.949162, 0.0, 8.593389], [0.0, 0.0, 9.848469], [1.949162, 1.949162, 9.848469], [0.0, 1.949162, 11.103549], [1.949162, 0.0, 12.696938]]}}, "second": {"name": "HfSe3", "formula": "HfSe3", "structure_type": "chains of trigonal prisms, like ZrSe₃", "edges_against_the_facing_vacuum_eV": {"r2SCAN": {"valence": -5.581, "conduction": -4.835}, "HSE06": {"valence": -5.812, "conduction": -4.623}, "HSE06_with_spin_orbit_shift": {"valence": -5.667, "conduction": -4.614}}, "edges_in_this_cell's_zone": ["Γ", "0.60 Å⁻¹ from Γ"], "gap_eV": 1.053, "least_direct_gap_eV": 1.245, "vacuum_rise_from_far_to_facing_side_eV": 0.0, "before_relaxing": {"symbols": ["Se", "Hf", "Se", "Se", "Hf", "Se", "Se", "Se"], "cell": [[3.7495, 0.0, 0.0], [0.0, 5.448172, 0.0], [0.0, 0.0, 20.192354]], "positions": [[2.812125, 4.730988, 7.0], [0.937375, 3.537263, 8.615598], [2.812125, 2.343537, 7.0], [2.812125, 3.537263, 10.597301], [2.812125, 0.813177, 11.576756], [0.937375, 0.813177, 9.595053], [0.937375, 5.067623, 13.192354], [0.937375, 2.006902, 13.192354]]}, "relaxed": {"symbols": ["Se", "Hf", "Se", "Se", "Hf", "Se", "Se", "Se"], "cell": [[3.722391, 0.0, 0.0], [0.0, 5.417273, 0.0], [0.0, 0.0, 20.156427]], "positions": [[2.791793, 4.696473, 7.0], [0.930598, 3.517202, 8.612925], [2.791793, 2.337931, 7.0], [2.791793, 3.517202, 10.576239], [2.791793, 0.808565, 11.543501], [0.930598, 0.808565, 9.580187], [0.930598, 5.046568, 13.156427], [0.930598, 1.987836, 13.156427]]}}, "alignment": "type II, with electrons in BiOBr and holes in HfSe₃, 0.77 eV apart", "barriers_from_first_into_second_eV": {"electron": 0.279, "hole": -2.234}, "stack": {"principal_strains": [[0.0091, -0.0112], [0.0116, -0.0089]], "spacing_A": 3.462, "rigid_binding_meV_per_A2": 13.32, "rise_of_second_sheet_by_the_dipole_eV": 0.007, "before_relaxing": {"symbols": ["Br", "Bi", "O", "O", "Bi", "Br", "Br", "Bi", "O", "O", "Bi", "Br", "Br", "Bi", "O", "O", "Bi", "Br", "Br", "Bi", "O", "O", "Bi", "Br", "Br", "Bi", "O", "O", "Bi", "Br", "Br", "Bi", "O", "O", "Bi", "Br", "Br", "Bi", "O", "O", "Bi", "Br", "Br", "Bi", "O", "O", "Bi", "Br", "Br", "Bi", "O", "O", "Bi", "Br", "Br", "Bi", "O", "O", "Bi", "Br", "Br", "Bi", "O", "O", "Bi", "Br", "Br", "Bi", "O", "O", "Bi", "Br", "Se", "Hf", "Se", "Se", "Hf", "Se", "Se", "Se", "Se", "Hf", "Se", "Se", "Hf", "Se", "Se", "Se", "Se", "Hf", "Se", "Se", "Hf", "Se", "Se", "Se", "Se", "Hf", "Se", "Se", "Hf", "Se", "Se", "Se", "Se", "Hf", "Se", "Se", "Hf", "Se", "Se", "Se", "Se", "Hf", "Se", "Se", "Hf", "Se", "Se", "Se", "Se", "Hf", "Se", "Se", "Hf", "Se", "Se", "Se", "Se", "Hf", "Se", "Se", "Hf", "Se", "Se", "Se", "Se", "Hf", "Se", "Se", "Hf", "Se", "Se", "Se"], "cell": [[11.576183, 0.0, 0.0], [-0.141191, 15.718732, 0.0], [0.0, 0.0, 29.165365]], "positions": [[1.82347, 11.789049, 7.0], [-0.088245, 9.824208, 8.593389], [-0.105894, 11.789049, 9.848469], [1.841119, 9.824208, 9.848469], [1.82347, 11.789049, 11.103549], [-0.088245, 9.824208, 12.696938], [5.682197, 11.789049, 7.0], [3.770483, 9.824208, 8.593389], [3.752834, 11.789049, 9.848469], [5.699846, 9.824208, 9.848469], [5.682197, 11.789049, 11.103549], [3.770483, 9.824208, 12.696938], [9.540925, 11.789049, 7.0], [7.629211, 9.824208, 8.593389], [7.611562, 11.789049, 9.848469], [9.558574, 9.824208, 9.848469], [9.540925, 11.789049, 11.103549], [7.629211, 9.824208, 12.696938], [1.858768, 7.859366, 7.0], [-0.052947, 5.894525, 8.593389], [-0.070596, 7.859366, 9.848469], [1.876417, 5.894525, 9.848469], [1.858768, 7.859366, 11.103549], [-0.052947, 5.894525, 12.696938], [5.717495, 7.859366, 7.0], [3.805781, 5.894525, 8.593389], [3.788132, 7.859366, 9.848469], [5.735144, 5.894525, 9.848469], [5.717495, 7.859366, 11.103549], [3.805781, 5.894525, 12.696938], [9.576223, 7.859366, 7.0], [7.664509, 5.894525, 8.593389], [7.64686, 7.859366, 9.848469], [9.593872, 5.894525, 9.848469], [9.576223, 7.859366, 11.103549], [7.664509, 5.894525, 12.696938], [1.894065, 3.929683, 7.0], [-0.017649, 1.964842, 8.593389], [-0.035298, 3.929683, 9.848469], [1.911714, 1.964842, 9.848469], [1.894065, 3.929683, 11.103549], [-0.017649, 1.964842, 12.696938], [5.752793, 3.929683, 7.0], [3.841079, 1.964842, 8.593389], [3.82343, 3.929683, 9.848469], [5.770442, 1.964842, 9.848469], [5.752793, 3.929683, 11.103549], [3.841079, 1.964842, 12.696938], [9.611521, 3.929683, 7.0], [7.699806, 1.964842, 8.593389], [7.682157, 3.929683, 9.848469], [9.62917, 1.964842, 9.848469], [9.611521, 3.929683, 11.103549], [7.699806, 1.964842, 12.696938], [1.929363, 0.0, 7.0], [-0.123542, 13.753891, 8.593389], [0.0, 0.0, 9.848469], [1.805821, 13.753891, 9.848469], [1.929363, 0.0, 11.103549], [-0.123542, 13.753891, 12.696938], [5.788091, 0.0, 7.0], [3.735185, 13.753891, 8.593389], [3.858728, 0.0, 9.848469], [5.664549, 13.753891, 9.848469], [5.788091, 0.0, 11.103549], [3.735185, 13.753891, 12.696938], [9.646819, 0.0, 7.0], [7.593913, 13.753891, 8.593389], [7.717455, 0.0, 9.848469], [9.523276, 13.753891, 9.848469], [9.646819, 0.0, 11.103549], [7.593913, 13.753891, 12.696938], [8.862319, 10.008278, 22.165365], [8.366343, 12.134999, 20.55244], [6.615501, 10.76867, 22.165365], [7.73891, 10.388474, 18.589126], [5.15858, 11.261737, 17.621864], [5.786013, 13.008263, 19.585178], [9.823263, 11.641933, 16.008938], [6.909423, 12.628066, 16.008938], [2.446794, 8.261752, 22.165365], [1.950818, 10.388474, 20.55244], [11.776159, 9.022145, 22.165365], [1.323385, 8.641948, 18.589126], [10.319238, 9.515211, 17.621864], [10.946672, 11.261737, 19.585178], [3.407739, 9.895407, 16.008938], [0.493898, 10.88154, 16.008938], [7.607452, 6.515226, 22.165365], [7.111476, 8.641948, 20.55244], [5.360634, 7.275619, 22.165365], [6.484043, 6.895422, 18.589126], [3.903714, 7.768686, 17.621864], [4.531147, 9.515211, 19.585178], [8.568397, 8.148881, 16.008938], [5.654556, 9.135015, 16.008938], [1.191928, 4.7687, 22.165365], [0.695952, 6.895422, 20.55244], [10.521292, 5.529093, 22.165365], [11.644701, 5.148897, 18.589126], [9.064372, 6.02216, 17.621864], [9.691805, 7.768685, 19.585178], [2.152872, 6.402355, 16.008938], [10.815214, 7.388489, 16.008938], [6.352586, 3.022174, 22.165365], [5.85661, 5.148896, 20.55244], [4.105767, 3.782567, 22.165365], [5.229176, 3.402371, 18.589126], [2.648847, 4.275634, 17.621864], [3.27628, 6.022159, 19.585178], [7.31353, 4.655829, 16.008938], [4.399689, 5.641963, 16.008938], [11.513244, 1.275649, 22.165365], [11.017268, 3.40237, 20.55244], [9.266425, 2.036041, 22.165365], [10.389835, 1.655845, 18.589126], [7.809505, 2.529108, 17.621864], [8.436938, 4.275633, 19.585178], [0.898005, 2.909304, 16.008938], [9.560347, 3.895437, 16.008938], [4.956528, 15.247855, 22.165365], [4.601743, 1.655845, 20.55244], [2.850901, 0.289515, 22.165365], [3.833118, 15.628052, 18.589126], [1.39398, 0.782582, 17.621864], [2.021413, 2.529108, 19.585178], [6.058663, 1.162778, 16.008938], [3.144823, 2.148911, 16.008938], [10.117186, 13.501329, 22.165365], [9.62121, 15.628051, 20.55244], [7.870367, 14.261722, 22.165365], [8.993777, 13.881526, 18.589126], [6.413447, 14.754789, 17.621864], [7.182072, 0.782582, 19.585178], [11.07813, 15.134984, 16.008938], [8.305481, 0.402385, 16.008938], [3.701661, 11.754804, 22.165365], [3.205685, 13.881525, 20.55244], [1.454842, 12.515196, 22.165365], [2.578252, 12.135, 18.589126], [11.574105, 13.008263, 17.621864], [0.625355, 14.754788, 19.585178], [4.662605, 13.388459, 16.008938], [1.748765, 14.374592, 16.008938]]}, "relaxed": {"symbols": ["Br", "Bi", "O", "O", "Bi", "Br", "Br", "Bi", "O", "O", "Bi", "Br", "Br", "Bi", "O", "O", "Bi", "Br", "Br", "Bi", "O", "O", "Bi", "Br", "Br", "Bi", "O", "O", "Bi", "Br", "Br", "Bi", "O", "O", "Bi", "Br", "Br", "Bi", "O", "O", "Bi", "Br", "Br", "Bi", "O", "O", "Bi", "Br", "Br", "Bi", "O", "O", "Bi", "Br", "Br", "Bi", "O", "O", "Bi", "Br", "Br", "Bi", "O", "O", "Bi", "Br", "Br", "Bi", "O", "O", "Bi", "Br", "Se", "Hf", "Se", "Se", "Hf", "Se", "Se", "Se", "Se", "Hf", "Se", "Se", "Hf", "Se", "Se", "Se", "Se", "Hf", "Se", "Se", "Hf", "Se", "Se", "Se", "Se", "Hf", "Se", "Se", "Hf", "Se", "Se", "Se", "Se", "Hf", "Se", "Se", "Hf", "Se", "Se", "Se", "Se", "Hf", "Se", "Se", "Hf", "Se", "Se", "Se", "Se", "Hf", "Se", "Se", "Hf", "Se", "Se", "Se", "Se", "Hf", "Se", "Se", "Hf", "Se", "Se", "Se", "Se", "Hf", "Se", "Se", "Hf", "Se", "Se", "Se"], "cell": [[11.576183, 0.0, 0.0], [-0.141191, 15.718732, 0.0], [0.0, 0.0, 29.381511]], "positions": [[1.768115, 11.78176, 7.044637], [-0.143721, 9.817455, 8.636324], [11.413783, 11.78016, 9.880114], [1.784915, 9.815549, 9.895925], [1.767905, 11.783877, 11.138648], [11.426358, 9.793068, 12.733638], [5.630106, 11.786343, 7.044528], [3.716333, 9.818534, 8.634173], [3.699682, 11.783768, 9.876013], [5.649914, 9.822181, 9.896958], [5.631873, 11.783435, 11.13985], [3.71901, 9.816442, 12.698544], [9.486916, 11.784263, 7.043109], [7.578686, 9.820028, 8.635181], [7.559919, 11.785535, 9.880742], [9.504155, 9.818592, 9.904254], [9.486939, 11.781268, 11.149924], [7.573883, 9.839633, 12.747558], [1.803815, 7.852404, 7.043553], [11.466751, 5.887106, 8.634506], [11.449698, 7.849791, 9.87772], [1.820117, 5.884938, 9.895533], [1.80292, 7.84978, 11.136597], [-0.098452, 5.866246, 12.744651], [5.665802, 7.855228, 7.043445], [3.754226, 5.888412, 8.633133], [3.73525, 7.85337, 9.873316], [5.685334, 5.891623, 9.895093], [5.667824, 7.856364, 11.137118], [3.750005, 5.890067, 12.694678], [9.522907, 7.853636, 7.041981], [7.614585, 5.889599, 8.635737], [7.596341, 7.857115, 9.877785], [9.541806, 5.888233, 9.90384], [9.522856, 7.853875, 11.147761], [7.61321, 5.912187, 12.735238], [1.839536, 3.920296, 7.043832], [11.503576, 1.956931, 8.637012], [11.486166, 3.920855, 9.879227], [1.856264, 1.955565, 9.898246], [1.837743, 3.923761, 11.138146], [11.498661, 1.934891, 12.741951], [5.701477, 3.924738, 7.044086], [3.787478, 1.958775, 8.634694], [3.7703, 3.923561, 9.874653], [5.720352, 1.961316, 9.897267], [5.702584, 3.924073, 11.137377], [3.797221, 1.958545, 12.707124], [9.558909, 3.922444, 7.042329], [7.650131, 1.959924, 8.636729], [7.632573, 3.926339, 9.878935], [9.576631, 1.959212, 9.904958], [9.559526, 3.924372, 11.149014], [7.649713, 1.984929, 12.735977], [1.874394, -0.00796, 7.044987], [11.395484, 13.746505, 8.637459], [11.379515, 15.709244, 9.880445], [1.749846, 13.745286, 9.897911], [1.73374, 15.710308, 11.140372], [-0.174368, 13.721905, 12.737488], [5.736365, -0.004839, 7.045059], [3.682953, 13.747794, 8.634835], [3.664357, 15.712442, 9.876752], [5.613374, 13.751114, 9.898988], [5.595496, 15.714331, 11.140252], [3.671737, 13.749739, 12.711148], [9.452288, 15.712078, 7.043846], [7.543428, 13.749626, 8.63822], [7.66673, -0.002423, 9.880575], [9.46977, 13.747241, 9.905987], [9.593977, -0.004853, 11.149702], [7.540822, 13.772964, 12.740338], [8.906677, 9.988498, 22.344573], [8.421973, 12.138509, 20.727325], [6.689851, 10.797198, 22.346644], [7.794368, 10.389014, 18.760258], [5.216933, 11.2578, 17.824605], [5.841252, 13.014086, 19.780665], [9.897933, 11.673593, 16.135255], [6.947158, 12.583237, 16.20849], [2.477136, 8.246717, 22.349675], [2.000006, 10.396934, 20.730879], [0.260677, 9.056614, 22.344747], [1.37146, 8.648796, 18.766682], [10.366917, 9.529851, 17.785747], [10.996628, 11.271658, 19.75622], [3.456917, 9.933514, 16.260485], [0.546868, 10.887226, 16.193834], [7.653399, 6.492543, 22.344695], [7.170403, 8.644634, 20.731935], [5.436618, 7.301894, 22.349975], [6.542065, 6.901443, 18.763716], [3.957777, 7.772202, 17.82229], [4.588462, 9.516296, 19.788552], [8.633269, 8.164854, 16.160452], [5.665941, 9.108463, 16.164854], [1.222666, 4.753414, 22.349127], [0.742697, 6.904307, 20.731611], [10.581948, 5.562211, 22.344628], [0.11835, 5.157978, 18.760926], [9.120817, 6.023864, 17.784926], [9.743748, 7.775664, 19.752537], [2.237406, 6.440556, 16.179602], [10.863575, 7.389239, 16.18145], [6.395738, 3.002553, 22.348484], [5.915168, 5.152563, 20.730224], [4.179271, 3.812779, 22.34937], [5.285767, 3.402885, 18.770474], [2.697737, 4.290387, 17.825978], [3.327078, 6.031518, 19.78943], [7.365416, 4.662209, 16.200013], [4.447163, 5.613642, 16.235933], [11.547358, 1.257828, 22.342994], [11.066755, 3.411544, 20.729564], [9.330624, 2.066159, 22.341266], [10.442344, 1.666829, 18.758855], [7.868687, 2.521953, 17.788602], [8.493905, 4.277972, 19.75375], [0.982163, 2.959453, 16.189876], [9.592567, 3.882106, 16.132164], [4.995452, 15.229548, 22.35512], [4.656389, 1.659515, 20.736056], [2.919658, 0.320706, 22.354134], [3.886638, 15.631115, 18.77048], [1.442936, 0.798861, 17.814312], [2.070924, 2.537284, 19.785161], [6.123808, 1.170657, 16.171027], [3.194191, 2.135595, 16.24798], [10.157076, 13.483446, 22.340919], [9.674003, 15.634544, 20.72398], [7.940587, 14.291894, 22.341001], [9.047458, 13.88492, 18.758841], [6.470863, 14.74961, 17.805642], [7.235903, 0.787486, 19.764121], [11.141313, 15.189124, 16.196326], [8.343406, 0.367694, 16.172091], [3.73601, 11.735296, 22.351173], [3.258476, 13.888689, 20.738907], [1.519258, 12.545398, 22.35109], [2.629833, 12.148366, 18.770611], [0.04579, 13.027273, 17.792387], [0.678663, 14.760062, 19.769925], [4.733592, 13.404335, 16.212399], [1.781472, 14.378299, 16.169465]]}}, "notes_on_the_results": {"warnings": ["One barrier is too near zero for this method to settle the type of alignment."]}, "run_times": ["HSE06 bands of a free sheet in our DFT code, on 12×12 k-points (6 atoms): 75 s on 16 vCPUs (Intel Xeon).", "HSE06 bands of a free sheet with spin–orbit coupling in our DFT code, on 12×12 k-points (6 atoms): 944 s on 16 vCPUs (Intel Xeon).", "r²SCAN bands of a free sheet with spin–orbit coupling in our DFT code, on 24×24 k-points (6 atoms): 64 s on 16 vCPUs (Intel Xeon).", "relaxation in r²SCAN+rVV10, in our DFT code (144 atoms): 416 s on 16 vCPUs (Intel Xeon).", "single point in r²SCAN+rVV10, in our DFT code, 3 runs (72 to 144 atoms): 42 to 281 s each on 16 vCPUs (AMD EPYC, Intel Xeon)."]}